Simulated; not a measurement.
{"formula": "Na2S3", "space_group": "C2/c", "property": "band gap", "method": {"name": "HSE06, without phonons or spin–orbit coupling, but for the values that name the coupling", "program": "dft", "known_error": "In our tests on 150 semiconductors to which it gave 1 to 4 eV, HSE06 missed the measured gap by 0.3 eV on average, and was up to about 1 eV too narrow in ionic ones."}, "notes": ["HSE06's band edges were sought on its k-mesh, at points where the ground state's bands lie at or near their edges, and where its own levels pointed to a narrower gap. So a place that symmetry doesn't fix is usually taken from those bands, and is only rough.", "Coordinates of k are in the reciprocal axes of the conventional cell."], "values": {"band_gap_eV": 2.11, "gap_type": "indirect, but nearly direct", "valence_top_at": "Γ", "conduction_bottom_at": "near k = (1, 0.11, 0)", "least_direct_gap_eV": 2.14, "least_direct_gap_at": "Γ", "band_gap_with_spin_orbit_eV": 2.11}, "structure": {"cell": {"a": 10.859, "b": 4.175, "c": 9.75, "beta": 101.06}, "sites": [["Na", "8f", 0.1317, 0.1593, 0.1072], ["S", "4e", 0, 0.674, 0.25], ["S", "8f", 0.1274, 0.383, 0.3843]], "relaxed_in": "r²SCAN", "starting_structure": "a calculated one from the Open Quantum Materials Database"}, "ground_state": {"method": "r²SCAN", "program": "dft", "energy_above_hull_meV_per_atom": 7, "band_gap_eV": 1.3, "magnetic_order": "none"}, "notes_on_the_results": {"notes": ["Spin–orbit coupling doesn't change the gap in r²SCAN on this structure, and so is taken not to change HSE06's.", "The remaining notes are on the crystal's structure and ground state.", "An estimate puts this formula's other structure higher. It rests on a stored DFT result in the DFT code's r²SCAN+rVV10, shifted by a fit to the scale of the DFT code's r²SCAN. Only the shift depends on a structure that a learned potential relaxed."]}, "run_times": {"this_property": ["HSE06 single point with band energies (10 atoms, 80 k-points, bands at 4 k-points): 9 s on 16 vCPUs (AMD EPYC).", "r²SCAN+SOC single point with band energies (10 atoms, 48 k-points, with a search for the band edges over many further k-points): 4 s on 16 vCPUs (AMD EPYC).", "Together these used 3.5 vCPU-minutes.", "Of these, the runs added for a study of the band edges with spin–orbit coupling (methods run: r²SCAN+SOC) used 64 vCPU-seconds.", "A calculation may also rest on runs that weren't added for it."]}}